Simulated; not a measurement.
{"formula": "CuAlO2", "space_group": "R-3m", "property": "self-trapping of a carrier as a small polaron", "of": {"carrier": "electron"}, "method": {"name": "r²SCAN supercell at one k-point, searched from several distortions in PBEsol, with the carrier's self-interaction avoided by taking its energy from an orbital of the distorted, neutral cell and its forces from a run with a twentieth of it", "program": "VASP 6.6.1, with our DFT code for the permittivities", "known_error": "In 34 cases in oxides and halides, of which only three were free holes, it agreed with measurement on whether a carrier traps itself."}, "notes": ["A starting distortion around a single atom was calculated for Cu, and for no other element.", "The remaining notes are on the crystal's structure and ground state.", "r²SCAN puts Cu's and Ag's filled d levels too high, so such a compound's gap is typically 0.8 to 1.5 eV too narrow, and can close."], "structure": {"cell": {"a": 2.845, "c": 16.943}, "sites": [["Cu", "3a", 0, 0, 0], ["Al", "3b", 0, 0, 0.5], ["O", "6c", 0, 0, 0.1098]], "relaxed_in": "r²SCAN", "starting_structure": "a calculated one from the Materials Project"}, "values": {"trapping_energy_eV": 0.0}, "ground_state": {"method": "r²SCAN", "program": "our DFT code", "energy_above_hull_meV_per_atom": 0, "magnetic_order": "none"}, "notes_on_the_results": {"notes": ["The supercell has 80 atoms, and its images lie 9.9 Å apart. In that cell, at one mean-value k-point, away from Γ, VASP relaxed two starting distortions with PBEsol, in which none bound the electron, and then the likeliest of them with r²SCAN. In r²SCAN, at that k-point, the undistorted cell's lowest empty orbital is 63% on Cu, 31% on O and 6% on Al, counting only what lies within spheres about the atoms, which would miss much of it if it is s-like.", "No self-trapped electron was found. From the likeliest starting structure it spread too far to count as localised in both functionals, even when the forces that it exerts on the atoms were artificially increased. So the trapping energy is given as 0. A large polaron, wider than the cell, isn't ruled out."]}, "run_times": {"this_property": ["Our DFT code, r²SCAN single point (4 atoms, 256 k-points): 4 s on 4 vCPUs (Intel Xeon).", "Our DFT code, r²SCAN DFPT Γ-point phonons, permittivity and Born charges with their ground state (4 atoms, 400 k-points, further k-points of its own for the field's response): 13 s on 4 vCPUs (AMD EPYC).", "pydefect, finite-size charge corrections: 5 s on 4 vCPUs (AMD EPYC)."]}}